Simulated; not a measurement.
{"formula": "C11H19N3O6", "space_group": "P-1", "property": "refractive index and optical absorption", "method": {"name": "r²SCAN+rVV10 by independent particles, moved to HSE06's gap, without excitons, local fields, phonons or spin–orbit coupling", "program": "dft", "known_error": "In our tests on three crystals of molecules or rare-gas atoms the refractive index was 6 to 9% too high, partly because their relaxed cells are denser than the measured ones."}, "notes": ["Local fields, which are strong in a molecule or a molecular ion, would lower the index most along its bonds, and can halve the birefringence, though they hardly changed a carbonate's.", "The onsets rest on HSE06's gap, which is too narrow in such crystals, and leave out excitons, which lower a real edge and so take back much of that error, or reverse it. In our two tests, that gap lay 0.3 and 0.4 eV above the measured edge of absorption.", "Coordinates of k are in the reciprocal axes of the conventional cell.", "The remaining notes are on the crystal's structure and ground state.", "In a crystal of molecules, the gap in r²SCAN+rVV10 was typically 35 to 45% narrower than by G₀W₀ in our tests."], "structure": {"cell": {"a": 6.95, "b": 9.78, "c": 11.193, "alpha": 63.41, "beta": 77.47, "gamma": 71.13}, "sites": [["C", "2i", 0.0052, 0.2654, 0.2245], ["C", "2i", 0.0176, 0.707, 0.2015], ["C", "2i", 0.0928, 0.1803, 0.3462], ["C", "2i", 0.1348, 0.2778, 0.108], ["C", "2i", 0.2023, 0.5804, 0.1853], ["C", "2i", 0.2179, 0.6498, 0.7839], ["C", "2i", 0.2406, 0.8468, 0.2161], ["C", "2i", 0.302, 0.1146, 0.3463], ["C", "2i", 0.3534, 0.9385, 0.781], ["C", "2i", 0.4183, 0.1351, 0.224], ["C", "2i", 0.4263, 0.724, 0.1946], ["H", "2i", -0.0021, 0.1661, 0.4395], ["H", "2i", 0.0251, 0.1965, 0.8952], ["H", "2i", 0.0635, 0.1366, 0.7041], ["H", "2i", 0.0713, 0.3451, 0.0115], ["H", "2i", 0.1102, 0.3444, 0.7456], ["H", "2i", 0.101, 0.6871, 0.3792], ["H", "2i", 0.1749, 0.5312, 0.1225], ["H", "2i", 0.1937, 0.9457, 0.1216], ["H", "2i", 0.2185, 0.5934, 0.5796], ["H", "2i", 0.2451, 0.485, 0.2826], ["H", "2i", 0.2513, 0.458, 0.5315], ["H", "2i", 0.2742, 0.8902, 0.2815], ["H", "2i", 0.3455, 0.7381, 0.0222], ["H", "2i", 0.3729, 0.0481, 0.4398], ["H", "2i", 0.3777, 0.1873, 0.5751], ["H", "2i", 0.4516, 0.2201, 0.8643], ["H", "2i", 0.4792, 0.6305, 0.2898], ["H", "2i", 0.5057, 0.5602, 0.1081], ["H", "2i", 0.4904, 0.7053, 0.5392], ["O", "2i", 0.1569, 0.5587, 0.5303], ["O", "2i", 0.2528, 0.9157, 0.892], ["O", "2i", 0.2877, 0.5859, 0.8963], ["O", "2i", 0.2781, 0.024, 0.6685], ["O", "2i", 0.3197, 0.6424, 0.6776], ["O", "2i", 0.4218, 0.2842, 0.5437], ["N", "2i", 0.0657, 0.7759, 0.2822], ["N", "2i", 0.3354, 0.2148, 0.1064], ["N", "2i", 0.3778, 0.6499, 0.1183]], "relaxed_in": "r²SCAN+rVV10", "starting_structure": "a measured one from the Crystallography Open Database"}, "values": {"refractive_index_at_long_wavelengths": 1.65, "electronic_permittivity": 2.73, "refractive_index_at_589_nm": 1.68, "refractive_index_at_589_nm_by_polarisation": {"at 11° from b": 1.51, "nearly perpendicular to the ab plane": 1.74, "at 29° from a": 1.77}, "birefringence_at_long_wavelengths": 0.225, "birefringence_at_589_nm": 0.252, "abbe_number": 35, "onset_of_direct_absorption_at_1_per_μm_eV": 4.77, "onset_above_band_gap_eV": 0.09, "onset_of_direct_absorption_at_10_per_μm_eV": 5.27, "direct_absorption_at_589_nm_per_μm": 0, "efficiency_of_an_ideal_solar_cell_0.5_μm_thick_by_direct_absorption_percent": 0.0}, "ground_state": {"method": "r²SCAN+rVV10", "program": "dft", "energy_above_hull_meV_per_atom": 133, "magnetic_order": "none"}, "notes_on_the_results": {"notes": ["Every transition is moved up by 1.22 eV, which makes the least direct gap 4.68 eV, as in HSE06. That is also its band gap.", "The transition across r²SCAN+rVV10's least direct gap, at a point near k = (0.08, 0.5, 0.58), is forbidden or nearly so: its Kane energy 2|p|²/m is under 0.01 eV. The first transition at that point whose mean Kane energy is 1 eV or more lies 0.67 eV higher.", "Some polarisation reaches 1 per μm at 4.76 eV, and at 5.63 eV all of them do, a spread of 0.87 eV. The first polarisation lies at 25° from a and the last at 14° from b, 82° apart. In between, the strongest absorption falls back to 1.0 per μm, at 5.13 eV.", "Up to 12 eV, the mean ε₂, smoothed by 0.1 eV, has 5 peaks, of which the lowest in energy and the most prominent are 2.8 at 5.4 eV, 2.7 at 6.3 eV, 1.4 at 7.9 eV and 1.3 at 9.5 eV."]}, "run_times": {"this_property": ["HSE06 single point with band energies (78 atoms, 12 k-points, bands at 8 k-points): 42 s on 32 vCPUs (Intel Xeon).", "r²SCAN+rVV10 single point with independent-particle optics (78 atoms, 36 k-points, 283 bands, k·p interpolation between the k-points): 82 s on 16 vCPUs (Intel Xeon).", "r²SCAN+rVV10 single point with independent-particle optics (78 atoms, 36 k-points, 1 k-point for the optics, 104 empty bands): 97 s on 16 vCPUs (Intel Xeon).", "Together these used 70 vCPU-minutes."]}}